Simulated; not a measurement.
{"formula": "UO3", "space_group": "Pm-3m", "property": "point defect", "of": {"defect": "F on O's site"}, "method": {"name": "r²SCAN supercell at one k-point, searched from several starting structures in PBEsol, corrected for its size, and set against HSE06's band edges", "program": "VASP 6.6.1, with our DFT code for the band edges and the permittivity, and pydefect 0.10.1 for the correction"}, "notes": ["Charges from +1 to −1 were calculated, in a supercell of 48 atoms whose images lie 10.1 Å apart. There, at one mean-value k-point, away from Γ, VASP relaxed ten defect structures with PBEsol, and then, with r²SCAN, the best at each charge that the defect held. A relaxation stops, often at its first step in the second functional, once it is predicted to gain under 4 meV more in the first or 8 meV in the second, and that gain is counted. One that runs out of steps may have up to 50 meV left. The size correction (after Kumagai and Oba) uses a static permittivity of 23.", "The band edges are HSE06's, by our DFT code, 3.2 eV apart. Aligned by the mean electrostatic potential, HSE06's valence-band top lies 0.70 eV below r²SCAN's, and its conduction-band bottom 0.68 eV above r²SCAN's, whose gap is 1.86 eV with the supercell's settings. These values leave out spin–orbit coupling, which narrows the ground state's gap by 0.84 eV. Unless it is said below, a deep level stays put while those edges move, so its depth changes by that edge's shift.", "Each charge's spin was chosen at a k-point that splits degenerate levels, and in PBEsol unless another came close there, so a higher one may be the true one. Only the nearest neighbours are listed, so longer bonds may be left out.", "The remaining notes are on the crystal's structure and ground state.", "A real form can lie above another if it is made at high pressure or temperature. DFT can also misrank two forms, as r²SCAN puts rutile above anatase, and hcp Co above bcc.", "Where empty 5f levels set the gap, that in r²SCAN can be far narrower than a hybrid functional's, and we haven't tested it against measurement.", "With spin–orbit coupling a gap in r²SCAN is usually too narrow, so it needn't be nearer the real one than the gap without."], "caution": "Some of these results are doubtful; see the notes after them.", "structure": {"cell": {"a": 4.14}, "sites": [["U", "1a", 0, 0, 0], ["O", "3d", 0.5, 0, 0]], "relaxed_in": "r²SCAN", "starting_structure": "a measured one from the Crystallography Open Database"}, "values": {"stable_charges": null, "transition_levels": null, "formation_energy_with_fermi_level_at_valence_band_top_eV": null, "formation_energy_with_fermi_level_in_mid_gap_eV": null}, "ground_state": {"method": "r²SCAN", "program": "our DFT code", "energy_above_hull_meV_per_atom": 19, "magnetic_order": "none"}, "notes_on_the_results": {"notes": ["The defect's levels aren't settled, since the perfect crystal itself gains by the distortion that the defect sets off.", "What follows is what came out all the same, and none of it is settled. Started from the distortion around one of the defect's states, the perfect supercell falls by 0.19 eV in PBEsol, and each state's energy may hold a gain of that kind. As the Fermi level rises through the gap, the defect's charge goes from +1 to 0, then −1. (+1/0) lies 2.42 eV above the valence-band top and 0.82 eV below the conduction-band bottom: its electron traps itself on a single U (one with 1 F and 5 O neighbours). That comes from the closed shell's own orbital, counted from the band edge, which avoids the self-interaction that spreads such a carrier. This level moves with that edge, so HSE06's shift is no part of its depth. (0/−1) lies 2.54 eV above the valence-band top and 0.70 eV below the conduction-band bottom.", "At a charge of +1, it has 2 U at 2.22 Å, where O had 2 U at 2.07 Å. At a charge of −1, with two unpaired electrons and 87% of the atoms' spin on two U, it has 2 U at 2.20 Å, where O had 2 U at 2.07 Å. At a charge of 0 the defect has the trapped electron. 100% of its orbital is on one U. The U's 5 bonds to O, of 1.91 to 2.14 Å, lengthen by between 0.04 and 0.12 Å, and its bond to F, of 2.22 Å, lengthens by 0.02 Å.", "Formation energy, not settled: −0.61 eV with the Fermi level in mid-gap (−2.24 eV at the valence-band top and −0.51 eV at the conduction-band bottom), with chemical potentials, counted from the elements at 0 K, of −2.65 eV for F and −0.81 eV for O, in equilibrium with solid U₃O₈ and solid UO₂F₂ from the Materials Project. By these energies the crystal can't form from O₂ at 1000 K and 1 bar (−1.10 eV for O), so the growth that needs the least of that gas is taken, whether or not it is the best. Where the energy is below zero, the defect would form until it had moved the Fermi level.", "At a charge of 0 the defect can capture a hole from the valence-band top, which frees 2.42 eV. Its luminescence isn't settled, since its levels aren't, so these numbers are only for information. The atoms then move, by 5.9 amu^½ Å in mass-weighted distance, and give 0.58 eV to phonons, so the emission peaks at 1.84 eV. Of that relaxation, 0.25 eV is the correction for the cell's size, mostly for the ions' polarisation beyond it. The motion and its forces are only those within the cell. By the forces that set off that motion, the phonons' mean energy is 101 meV, and so the Huang–Rhys factor is 5.8. That makes the band 0.57 eV wide at half its height in the cold, and 0.58 eV at 300 K. The two states' parabolas cross 1.4 eV up, which is the classical barrier to capture without light. Any error in HSE06's gap passes into these energies.", "Much of the conduction-band bottom lies on U, whose 5f levels r²SCAN misplaces, so the defect's levels are less sure than usual.", "The remaining notes are on the crystal's structure and ground state.", "The crystal lies 19 meV per atom above another structure of this formula, one from our own calculations in space group I4/mmm."], "on_the_method": {"known_error": "Twenty donors' levels were 0.15 eV from measured ones on average, but the seven deeper than 0.1 eV were 0.4 off and the worst 1.4; formation energies were 0.5 eV off for Schottky and Frenkel pairs, nearly all in halides, and a like calculation of neutral oxygen vacancies was 0.8 eV off."}}, "run_times": {"this_property": ["Our DFT code, r²SCAN single point (4 atoms, 128 k-points): 2 s on 4 vCPUs (AMD EPYC).", "Our DFT code, HSE06 single point (4 atoms, 128 k-points): 5 s on 16 vCPUs (Intel Xeon).", "Our DFT code, r²SCAN single point with band energies (4 atoms, 256 k-points, bands at 4 k-points): 6 s on 4 vCPUs (Intel Xeon).", "Our DFT code, r²SCAN DFPT Γ-point phonons, permittivity and Born charges with their ground state (4 atoms, 256 k-points, 256-point k-mesh for the field's response in a reduced basis, 800-point k-mesh for the sum of the electric susceptibility): 91 s on 4 vCPUs (Intel Xeon).", "pydefect, finite-size charge corrections, 14 runs: 2 to 3 s each on 4 vCPUs (AMD EPYC), summing to 34 s.", "Its runs, timed or not, include those on the perfect crystal, and any on an element, but not those behind its hull of competing phases."]}}